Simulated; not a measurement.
{"formula": "Sr2Ca", "space_group": "P-3m1", "property": "a calculation that gave no result", "of": {"calculation": "magnetocrystalline anisotropy", "settings": {"functional": "r2SCAN", "self-consistent": false}}, "method": {"name": "magnetocrystalline anisotropy, for the crystal as relaxed in r²SCAN", "program": "dft"}, "caution": "The crystal's structure or ground state is in some doubt; see the notes after the results.", "structure": {"cell": {"a": 4.191, "c": 10.282}, "sites": [["Sr", "2d", "1/3", "2/3", 0.3254], ["Ca", "1a", 0, 0, 0]], "relaxed_in": "r²SCAN", "starting_structure": "a calculated one from the Alexandria database"}, "ground_state": {"method": "r²SCAN", "program": "dft", "energy_above_hull_meV_per_atom": 26, "magnetic_order": "ferromagnetic", "kind_of_order_is_decided_in_this_method": false}, "notes_on_the_results": {"notes": ["The anisotropy is not settled, since the spins' response to spin–orbit coupling could not be solved.", "The remaining notes are on the crystal's structure and ground state.", "The crystal lies 26 meV per atom above another structure of this formula, one from our own calculations in space group P-3m1 too but with its atoms arranged differently.", "The magnetic order is undecided, since a rougher run with opposed spins, which are slight within the atomic spheres, ended near or below parallel spins and wasn't followed up. DFT often gives a metal weak moments that the real one lacks, so this one's may not be real."]}, "run_times": {"this_calculation": ["r²SCAN single point with force-theorem magnetic anisotropy, stopped by an error (3 atoms, 243 k-points, spin-polarised): 16 s on 16 vCPUs (AMD EPYC)."]}}